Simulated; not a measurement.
{"formula": "Y6Cu11O24", "space_group": "P-1", "property": "orbital make-up of the electronic states", "method": {"name": "r²SCAN, with Löwdin's projections of the states", "program": "our DFT code", "known_error": "In our tests on 61 crystals, our DFT code and VASP agreed within 0.05 eV on a centre and 1 point on a share nine times in ten, but another choice of orbitals often changes a share by 10 to 60% of itself, and typically moves a centre by 0.1 eV, or by 0.3 for an early metal's d and 0.7 for a metal's p."}, "notes": ["Our DFT code projects the states on free atoms' orbitals, made orthogonal by Löwdin's method, and our own script averages over energy, so counts and shares are approximate.", "A shell's centre is the mean energy of the middle 80% of its filled states, over all its element's atoms, and its marks are the means around their 10% and 90% points. Its count includes its share of the bonds, so a formally empty shell has one too.", "What a shell has below the lowest energy that is counted, as in the 2s bands of N, O and F, is left out, so its count can be short.", "Energies are from the valence-band top, and states are counted down to −12 eV. A shell may have gaps between its marks, so its centre is a mean and needn't be a level. Weight in a distant band can pull a mark far out, and the centre too.", "The shares of the highest filled and the lowest empty state are means over any states that are degenerate with them. Those within 0.3 eV can differ, since a flatter band nearby can outweigh that state.", "The rest of the states lies in shells that aren't named, such as most elements' outer s, or in no orbital, as between the atoms. Most metals' empty p shells aren't projected on, so their neighbours' counts and shares take in part of that weight.", "The d shell of Y is wide enough to take in part of the neighbours' states, so its weight in the filled states can be too high.", "The remaining notes are on the crystal's structure and ground state.", "r²SCAN can choose the wrong magnetic order, or give one to a crystal that really has none."], "caution": "The crystal's structure or ground state is in some doubt; see the notes after the results.", "structure": {"cell": {"a": 6.263, "b": 8.087, "c": 9.902, "alpha": 113.96, "beta": 97.44, "gamma": 91.1}, "sites": [["Y", "2i", 0.0737, 0.7114, 0.1769], ["Y", "2i", 0.247, 0.6301, 0.5007], ["Y", "2i", 0.4247, 0.0381, 0.829], ["Cu", "1a", 0, 0, 0], ["Cu", "1e", 0.5, 0.5, 0], ["Cu", "1f", 0.5, 0, 0.5], ["Cu", "2i", 0.1585, 0.1629, 0.3397], ["Cu", "2i", 0.1614, 0.6704, 0.8383], ["Cu", "2i", 0.3299, 0.3359, 0.6657], ["Cu", "2i", 0.337, 0.3364, 0.1652], ["O", "2i", 0.0122, 0.3566, 0.3399], ["O", "2i", 0.0339, 0.003, 0.8174], ["O", "2i", 0.0409, 0.2931, 0.6188], ["O", "2i", 0.0642, 0.3844, 0.082], ["O", "2i", 0.2921, 0.0811, 0.0565], ["O", "2i", 0.3004, 0.9305, 0.5869], ["O", "2i", 0.3039, 0.32, 0.8421], ["O", "2i", 0.3113, 0.9662, 0.328], ["O", "2i", 0.3329, 0.7005, 0.0141], ["O", "2i", 0.3601, 0.3382, 0.4847], ["O", "2i", 0.3755, 0.5925, 0.2785], ["O", "2i", 0.3904, 0.7169, 0.7565]], "relaxed_in": "r²SCAN", "starting_structure": "a calculated one from the Materials Project"}, "values": {"filled_shells": {"Y 4d": {"electrons_per_atom": 1.1, "centre_eV": -3.77, "lower_mark_eV": -6.2, "upper_mark_eV": -1.5}, "Cu 3d": {"electrons_per_atom": 9.1, "centre_eV": -3.54, "lower_mark_eV": -5.9, "upper_mark_eV": -1.7}, "O 2p": {"electrons_per_atom": 5.0, "centre_eV": -3.52, "lower_mark_eV": -6.1, "upper_mark_eV": -1.3}}, "shares_within_0.3_eV_of_the_valence_band_top_percent": {"O 2p": 55, "Cu 3d": 37, "Y 4d": 3, "the rest": 5}, "shares_within_0.3_eV_of_the_conduction_band_bottom_percent": {"O 2p": 51, "Cu 3d": 40, "Y 4d": 3, "the rest": 6}, "shares_of_the_highest_filled_state_percent": {"O 2p": 56, "Cu 3d": 37, "Y 4d": 3, "the rest": 5}, "shares_of_the_lowest_empty_state_percent": {"O 2p": 53, "Cu 3d": 38, "Y 4d": 3, "the rest": 6}, "other_spins_edge_below_the_valence_band_top_eV": 0.65, "other_spins_edge_above_the_conduction_band_bottom_eV": 0.08, "top_and_bottom_have_opposite_spins": false}, "ground_state": {"method": "r²SCAN", "program": "our DFT code", "energy_above_hull_meV_per_atom": 28, "magnetic_order": "ferromagnetic", "kind_of_order_is_decided_in_this_method": false}, "notes_on_the_results": {"notes": ["The remaining notes are on the crystal's structure and ground state.", "The magnetic order is undecided, since the lowest states are too close to rank with confidence.", "The gap depends on the order: in r²SCAN and on the same k-points, another state, with opposed spins and no net moment, has a gap of 0.24 eV.", "Without a U, the gap in r²SCAN of a compound with moments on an open d shell can be several times too narrow."]}, "run_times": {"this_property": ["Our DFT code, r²SCAN single point with density of states (41 atoms, 120 k-points, 504-point k-mesh for the density of states, spin-polarised): 9.1 min on 16 vCPUs (AMD EPYC)."]}}